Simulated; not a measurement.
{"material": "amorphous Ge₃₆Se₆₄", "family": "selector and phase-change alloys", "design": {"base": "Ge", "second": "Se", "second_percent": 64, "third": null, "third_percent": 0, "fourth": null, "fourth_percent": 0}, "nominal_atomic_percent": {"Ge": 36.0, "Se": 64.0}, "method": "One cell of this glass, which learned potentials quenched from the melt and DFT then relaxed. One cell's values scatter about the glass's. The melts were cooled under a load, which was chosen to bring six trial glasses near their measured densities. So fast a quench leaves more disorder than a real glass has, and the composition may really crystallise or unmix. VASP then calculated the cells in r²SCAN+rVV10 at one k-point, without spin. A cell counts as relaxed if no force is over 0.15 eV/Å. A learned potential proposes how the ions follow a strain or a field, and directions in which it slides are pinned. That can leave one cell's modulus a fifth too high. The moduli are Voigt's averages, an upper bound. Neighbours are counted within 0.4 Å of the sum of their covalent radii but not across four-membered rings, and their means are over the atoms. The mean bond length averages each kind of bond's median. The formation energy is from the elements' crystals and molecules, whose runs had their own cutoff and k-meshes, with no correction. The electrons' responses are plain r²SCAN's. The spectrum is of independent electrons on a finer mesh, with the empty bands raised by HSE06's shift. Tauc's line is fitted where α is 100,000 to 400,000 per cm. The index is at 1550 nm, from that spectrum alone. The index leaves out the defects' absorption, below the Tauc gap or under 0.25 eV in r²SCAN. A nearly gapless cell's index can be a fifth from the others'.", "check_against_measurements": {"summary": "Against measurements on chalcogenide films and glasses, this method's mean error, and its root-mean-square error in a change, were: density 3% low and 4% (32 cases, and 1 with no value); Young's modulus 14% low and 20% (32 cases); index 7% high and 11% (18 cases); dielectric constant κ 4% high and 24% (8 cases, and 2 with no value); Tauc gap 22% low and 29% (27 cases). Over amorphous materials of all sorts, they were 1% high and 2% for 50 bond lengths, and 1% high and 13% for 53 coordination numbers. Between like materials the Tauc gap did no better than predicting no change. There were too few cases to judge dielectric constant κ. No formation energy or thermal conductivity was compared.", "properties": {"density": {"bar": "met", "least_change_taken_as_resolved": "10%"}, "Young's modulus": {"bar": "missed, with an error in a change of 20%, against a bar of 13% and 44% for predicting no change", "least_change_taken_as_resolved": "22%"}, "refractive index": {"bar": "missed, with an error in a change of 11%, against a bar of 3.5% and 22% for predicting no change", "least_change_taken_as_resolved": "13%"}, "mean bond length": {"bar": "missed, with an error in a change of 2.7% among films, against a bar of 2% and 22% for predicting no change", "least_change_taken_as_resolved": "4%"}, "mean coordination number": {"bar": "missed, with an error in a change of 13% (15% among films), against a bar of 10% and 69% for predicting no change", "least_change_taken_as_resolved": "17%"}}, "failed": {"Tauc gap, between like materials": "an error in a change of 29%, against a bar of 9% and 24% for predicting no change"}}, "atoms_in_the_cell": {"Ge": 36, "Se": 64}, "density_g_per_cm3": 4.235, "youngs_modulus_gpa": 19.67, "mean_coordination": 2.68, "mean_bond_length_angstrom": 2.385, "formation_energy_ev_per_atom": -0.197, "static_dielectric_constant": 9.156, "refractive_index": 2.566, "tauc_gap_ev": 1.364, "bulk_modulus_gpa": 16.043, "shear_modulus_gpa": 7.591, "electronic_dielectric_constant": 6.397, "hse06_gap_between_levels_at_gamma_ev": 1.487, "failures": [], "structure_from_the_learned_potential": {"cubic_cell_side_angstrom": 14.355, "positions_angstrom": {"Ge": [[9.574, 3.966, 5.836], [6.916, 14.288, 6.615], [7.346, 8.918, 12.559], [13.006, 4.354, 13.594], [6.653, 3.608, 14.287], [2.926, 6.21, 8.778], [6.107, 6.957, 9.831], [9.952, 0.951, 8.216], [10.055, 8.201, 10.482], [6.76, 9.092, 3.942], [1.05, 5.531, 11.662], [5.171, 7.034, 5.717], [2.366, 4.664, 5.642], [2.139, 13.723, 4.373], [12.968, 4.936, 4.612], [5.042, 0.251, 14.345], [10.007, 13.137, 5.438], [7.848, 12.632, 13.754], [10.457, 10.71, 12.37], [1.031, 14.126, 8.078], [3.797, 5.973, 13.932], [12.736, 8.092, 3.1], [10.441, 14.137, 11.749], [13.189, 0.792, 0.624], [11.71, 6.16, 7.743], [5.372, 9.418, 9.266], [1.356, 6.97, 1.039], [4.686, 12.13, 11.789], [10.325, 10.266, 4.385], [5.899, 3.499, 5.76], [14.004, 10.925, 2.374], [1.396, 13.348, 0.555], [9.566, 3.049, 13.478], [2.349, 11.588, 9.327], [13.888, 3.168, 7.623], [4.78, 12.213, 4.454]], "Se": [[6.079, 11.074, 2.829], [9.792, 6.251, 6.331], [4.818, 0.16, 11.992], [14.332, 3.428, 11.862], [7.75, 3.682, 4.286], [5.843, 12.185, 6.544], [8.628, 3.525, 1.244], [6.118, 5.941, 14.33], [6.013, 5.37, 7.192], [10.925, 12.361, 3.387], [2.738, 7.047, 6.087], [5.582, 7.07, 3.392], [9.356, 11.066, 6.386], [0.895, 0.692, 5.898], [12.272, 4.398, 9.169], [6.053, 11.028, 13.526], [4.101, 3.811, 4.24], [2.208, 3.869, 7.874], [3.142, 9.58, 8.35], [0.803, 0.704, 13.44], [5.432, 1.689, 7.221], [11.358, 8.54, 12.472], [8.91, 3.05, 7.89], [3.371, 4.998, 11.808], [0.323, 11.306, 0.087], [0.473, 14.034, 2.693], [8.16, 13.557, 11.615], [9.616, 11.292, 0.169], [13.673, 6.35, 6.359], [7.564, 2.906, 12.204], [11.549, 8.374, 8.648], [7.183, 14.228, 0.976], [14.066, 6.635, 13.557], [3.676, 12.821, 0.788], [10.859, 4.884, 12.715], [3.279, 13.668, 8.664], [8.746, 10.256, 10.681], [2.55, 11.422, 4.757], [2.47, 11.342, 11.713], [6.329, 9.027, 6.293], [4.343, 0.127, 3.913], [11.626, 3.019, 5.061], [8.303, 0.29, 4.745], [13.027, 3.201, 1.248], [10.824, 1.598, 10.336], [5.107, 8.479, 11.617], [11.947, 12.332, 11.506], [0.808, 8.116, 3.044], [11.844, 5.965, 2.782], [2.958, 8.193, 14.164], [14.174, 1.329, 9.329], [0.763, 6.945, 9.847], [0.732, 4.025, 3.998], [2.432, 4.882, 1.203], [11.583, 14.328, 6.798], [4.677, 2.499, 0.703], [12.262, 9.142, 5.158], [10.689, 0.923, 13.842], [8.975, 8.715, 3.172], [8.245, 13.713, 8.511], [0.157, 11.926, 8.5], [12.174, 9.479, 1.34], [5.848, 11.735, 9.778], [8.476, 6.484, 10.621]]}}, "structure_relaxed_by_dft": {"cubic_cell_side_angstrom": 14.433, "positions_angstrom": {"Ge": [[9.753, 4.006, 5.952], [6.957, 0.027, 6.607], [7.444, 8.196, 12.213], [13.145, 4.416, 13.718], [6.694, 3.572, 14.339], [2.96, 6.237, 8.745], [5.132, 6.033, 10.262], [9.978, 0.93, 8.319], [10.134, 8.123, 10.532], [6.964, 9.262, 4.036], [1.137, 5.966, 11.941], [5.423, 7.167, 5.802], [2.549, 4.755, 5.645], [2.2, 13.895, 4.314], [13.149, 5.036, 4.761], [4.979, 0.231, 14.357], [10.053, 13.243, 5.472], [7.639, 12.515, 13.747], [10.288, 10.661, 12.439], [1.035, 14.309, 8.086], [3.817, 5.931, 13.945], [12.909, 8.156, 3.181], [10.38, 14.124, 11.902], [13.268, 0.854, 0.611], [11.896, 6.188, 7.856], [5.377, 9.478, 9.112], [1.205, 6.942, 0.961], [4.608, 12.166, 11.803], [10.484, 10.351, 4.418], [6.067, 3.649, 5.796], [14.139, 11.017, 2.405], [1.342, 13.502, 0.527], [9.648, 2.994, 13.549], [2.3, 11.724, 9.311], [13.994, 3.257, 7.724], [4.896, 12.405, 4.401]], "Se": [[6.395, 11.282, 2.92], [9.972, 6.292, 6.454], [4.712, 0.135, 12.024], [0.111, 3.663, 12.017], [7.949, 3.786, 4.357], [5.73, 12.446, 6.589], [8.68, 3.511, 1.217], [6.138, 5.917, 0.016], [6.259, 5.494, 7.269], [11.052, 12.476, 3.45], [2.972, 7.135, 6.219], [5.717, 7.264, 3.464], [9.41, 11.149, 6.391], [0.984, 0.79, 5.885], [12.384, 4.389, 9.262], [5.863, 10.96, 13.454], [4.306, 3.998, 4.219], [2.473, 3.915, 7.857], [3.117, 9.819, 8.217], [0.783, 0.835, 13.514], [5.503, 1.821, 7.194], [11.295, 8.547, 12.6], [9.041, 3.086, 7.996], [3.531, 4.834, 11.816], [0.211, 11.466, 0.097], [0.451, 14.202, 2.695], [8.116, 13.528, 11.666], [9.408, 11.208, 0.147], [13.882, 6.433, 6.522], [7.63, 2.847, 12.278], [11.759, 8.35, 8.837], [7.103, 14.195, 0.884], [13.546, 6.755, 14.276], [3.597, 12.912, 0.768], [10.974, 4.733, 12.703], [3.248, 13.85, 8.79], [8.725, 10.114, 10.664], [2.661, 11.578, 4.615], [2.381, 11.392, 11.691], [6.598, 9.139, 6.408], [4.418, 0.223, 3.819], [11.847, 3.067, 5.266], [8.372, 0.334, 4.744], [12.978, 3.183, 1.279], [10.838, 1.492, 10.468], [5.018, 8.274, 11.377], [11.842, 12.287, 11.658], [0.888, 8.122, 3.04], [11.927, 6.027, 3.007], [2.868, 8.106, 14.103], [14.206, 1.414, 9.337], [0.95, 6.975, 9.69], [0.841, 4.182, 4.04], [2.367, 4.856, 1.07], [11.61, 14.407, 6.88], [4.686, 2.5, 0.642], [12.42, 9.242, 5.233], [10.728, 0.844, 13.989], [9.141, 8.811, 3.188], [8.225, 13.806, 8.513], [0.119, 12.127, 8.463], [12.222, 9.624, 1.503], [5.796, 11.801, 9.819], [8.454, 6.512, 10.526]]}}, "run_times": ["melt and quench on a learned NEP in LAMMPS, and an anneal on PET-MAD-S 1.6, 6 runs (100 atoms): 1,339 to 1,362 s each on 4 vCPUs (AMD EPYC).", "r²SCAN+rVV10 relaxation in VASP, 6 runs (100 atoms): 632 to 1,674 s each on 16 vCPUs (AMD EPYC, Intel Xeon).", "r²SCAN response to a field in VASP, 4 runs (100 atoms): 1,299 to 1,549 s each on 16 vCPUs (AMD EPYC).", "r²SCAN+rVV10 force constants in VASP, 4 runs (100 atoms): 442 to 627 s each on 16 vCPUs (AMD EPYC, Intel Xeon).", "r²SCAN+rVV10 elastic constants in VASP, 6 runs (100 atoms): 721 to 1,380 s each on 16 vCPUs (AMD EPYC, Intel Xeon).", "HSE06 levels in VASP, 4 runs (100 atoms): 138 to 206 s each on 16 vCPUs (AMD EPYC).", "r²SCAN optical spectrum in VASP, 4 runs (100 atoms): 346 to 585 s each on 16 vCPUs (AMD EPYC, Intel Xeon)."]}